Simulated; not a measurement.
{"formula": "C13H11NO3S", "space_group": "P-1", "property": "band gap", "method": {"name": "HSE06, without phonons or spin–orbit coupling, but for the values that name the coupling", "program": "dft", "known_error": ""}, "notes": ["Coordinates of k are in the reciprocal axes of the conventional cell."], "structure": {"cell": {"a": 7.625, "b": 8.898, "c": 9.178, "alpha": 67.5, "beta": 81.16, "gamma": 82.25}, "sites": [["C", "2i", 0.0096, 0.2524, 0.3873], ["C", "2i", 0.0122, 0.321, 0.2216], ["C", "2i", 0.1465, 0.2762, 0.1226], ["C", "2i", 0.1526, 0.136, 0.4461], ["C", "2i", 0.2106, 0.7716, 0.0483], ["C", "2i", 0.2743, 0.3796, 0.6719], ["C", "2i", 0.2862, 0.1613, 0.1837], ["C", "2i", 0.2882, 0.0915, 0.3458], ["C", "2i", 0.2992, 0.5451, 0.624], ["C", "2i", 0.39, 0.2617, 0.7657], ["C", "2i", 0.4407, 0.591, 0.6726], ["C", "2i", 0.4425, 0.5261, 0.2324], ["C", "2i", 0.4665, 0.6916, 0.187], ["H", "2i", 0.0959, 0.5912, 0.8285], ["H", "2i", 0.1421, 0.3302, -0.0048], ["H", "2i", 0.1232, 0.7008, 0.1511], ["H", "2i", 0.1399, 0.8859, 0.981], ["H", "2i", 0.1625, 0.345, 0.6352], ["H", "2i", 0.2569, 0.7027, 0.9712], ["H", "2i", 0.3332, 0.4873, 0.1966], ["H", "2i", 0.3901, 0.125, 0.1064], ["H", "2i", 0.3721, 0.1328, 0.8039], ["H", "2i", 0.3932, 0.0015, 0.3982], ["H", "2i", 0.4599, 0.7192, 0.6364], ["O", "2i", 0.0414, 0.0873, 0.7059], ["O", "2i", 0.2944, 0.9607, 0.6603], ["O", "2i", 0.3585, 0.8146, 0.0981], ["N", "2i", 0.1638, 0.0561, 0.614], ["S", "2i", 0.164, 0.6935, 0.4876]], "relaxed_in": "r²SCAN+rVV10", "starting_structure": "a measured one from the Crystallography Open Database"}, "values": {"band_gap_eV": 2.77, "gap_type": "indirect", "valence_top_at": "zone-boundary point k = (0, 0, 0.5)", "conduction_bottom_at": "zone-boundary point k = (0.5, 0, 0)", "least_direct_gap_eV": 2.83, "least_direct_gap_at": "Γ", "band_gap_with_spin_orbit_eV": 2.77}, "ground_state": {"method": "r²SCAN+rVV10", "program": "dft", "energy_above_hull_meV_per_atom": 337, "band_gap_eV": 2.03, "magnetic_order": "none"}, "notes_on_the_results": {"notes": ["Spin–orbit coupling doesn't change the gap in r²SCAN on this structure, and so is taken not to change HSE06's.", "The remaining notes are on the crystal's structure and ground state.", "Its volume ends 8% smaller than in the measured structure from which it began. The calculation leaves out thermal and zero-point expansion."]}, "run_times": {"this_property": ["HSE06 single point with band energies (58 atoms, 3×3×3 k-mesh, bands at 8 k-points): 45 s on 32 vCPUs (Intel Xeon).", "r²SCAN single point, 2 runs (58 atoms): 7 s (3×3×3 k-mesh) and 25 s (72 k-points) on 16 vCPUs (Intel Xeon).", "r²SCAN single point with band energies, 2 runs (58 atoms, 3×3×3 k-mesh): 21 s (bands at 78 k-points) and 40 s (bands at 66 k-points) on 16 vCPUs (Intel Xeon).", "r²SCAN+SOC single point with band energies (58 atoms, 3×3×3 k-mesh, with a search for the band edges over many further k-points): 35 s on 16 vCPUs (Intel Xeon).", "Together these used 58 vCPU-minutes.", "Of these, the runs added for a study of the band edges with spin–orbit coupling (methods run: r²SCAN, r²SCAN+SOC) used 34 vCPU-minutes.", "A calculation may also rest on runs that weren't added for it."]}}